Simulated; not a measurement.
{"formula": "TiS2", "space_group": "P-3m1", "property": "point defect", "of": {"defect": "Si on Ti's site"}, "method": {"name": "HSE06 supercell at one k-point, with the atoms held where r²SCAN+rVV10 left them after a search in PBEsol, and corrected for its size", "program": "VASP 6.6.1, with our DFT code for the band gap and the permittivities, and pydefect 0.10.1 for the correction", "known_error": "This sort of defect wasn't checked systematically, but donors' levels deeper than 0.1 eV were 0.3 eV from measured ones on average, and anion vacancies' 0.5 eV."}, "notes": ["Charges from +2 to −2 were calculated, in a supercell of 54 atoms whose images lie 10.2 Å apart. There, at one mean-value k-point, away from Γ, VASP relaxed 14 defect structures with PBEsol, and then, with r²SCAN+rVV10, the best at each charge that the defect held. A relaxation stops, often at its first step in the second functional, once it is predicted to gain under 4 meV more in the first or 8 meV in the second, and that gain is counted. One that runs out of steps may have up to 50 meV left. The size correction (after Kumagai and Oba) uses a static permittivity of 9 to 163 by axis.", "An electron that might trap itself beside it wasn't sought. Only the nearest neighbours are listed, so longer bonds may be left out."], "caution": "The crystal's structure or ground state is in some doubt; see the notes after the results.", "structure": {"cell": {"a": 3.411, "c": 5.74}, "sites": [["Ti", "1a", 0, 0, 0], ["S", "2d", "1/3", "2/3", 0.2448]], "relaxed_in": "r²SCAN+rVV10", "starting_structure": "a measured one from the Crystallography Open Database"}, "values": {"host_band_gap_eV": 0.62, "stable_charges": [0], "transition_levels": []}, "ground_state": {"method": "r²SCAN+rVV10", "program": "our DFT code", "energy_above_hull_meV_per_atom": 0, "magnetic_order": "none"}, "notes_on_the_results": {"notes": ["VASP then ran HSE06 on four of the defect's structures and on the perfect cell, with the atoms held. Those are the states that were stable in r²SCAN or might become so, and the hybrid hasn't tested any other charge. The valence-band top is the perfect cell's highest level, moved by r²SCAN's step from its k-point to the true top, and the gap of 0.6 eV is HSE06's by our DFT code.", "The defect is neutral at every Fermi level, with no level found in the gap. No positive state was found to be stable in the gap (though the crossing (+2/0) lies only 0.13 eV inside the valence band). No negative state was found to be stable in the gap (though the crossing (0/−2) lies only 0.01 eV inside the conduction band).", "Counting from the valence-band top, the study from r²SCAN+rVV10's energies, in the same gap, has no level in the gap.", "At a charge of 0, it has 6 S at 2.31 Å, where Ti had 6 S at 2.42 Å.", "The remaining notes are on the crystal's structure and ground state.", "In r²SCAN+rVV10, a gap as narrow as this crystal's is often half the real one, or less."]}, "run_times": {"this_property": ["Our DFT code, r²SCAN single point, 2 runs (3 atoms): 4 s (196 k-points) and 5 s (847 k-points) on 4 vCPUs (AMD EPYC).", "Our DFT code, r²SCAN single point with band energies, 4 runs (3 atoms): from 4 s (450 k-points, bands at 6 k-points) to 6 s (450 k-points, bands at 232 k-points) on 4 vCPUs (AMD EPYC), summing to 20 s.", "Our DFT code, HSE06 single point with band energies (3 atoms, 288 k-points, bands at 3 k-points): 19 s on 16 vCPUs (AMD EPYC).", "Our DFT code, HSE06 single point (3 atoms, 288 k-points): 8 s on 16 vCPUs (AMD EPYC).", "Our DFT code, r²SCAN DFPT Γ-point phonons, permittivity and Born charges with their ground state (3 atoms, 847 k-points, 1,372-point k-mesh for the density and further k-points of its own for the field's response): 27 s on 16 vCPUs (AMD EPYC).", "pydefect, finite-size charge corrections, 19 runs: 3 to 5 s each on 4 vCPUs, summing to 68 s.", "Its runs, timed or not, include those on the perfect crystal, and the semilocal search for the defect's structures."]}}